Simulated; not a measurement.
{"formula": "RbCoPuCl6", "space_group": "P312", "property": "orbital make-up of the electronic states", "method": {"name": "r²SCAN+U (U = 2.3 eV on Co and 1 eV on Pu), with Löwdin's projections of the states", "program": "dft", "known_error": "We haven't tested it with a U on an f shell, and without a U another choice of orbitals often changes a share by 10 to 60% of itself, and typically moves a centre by 0.1 eV, or by 0.3 for an early metal's d and 0.7 for a metal's p."}, "notes": ["The DFT code projects the states on free atoms' orbitals, made orthogonal by Löwdin's method, and our own script averages over energy, so counts and shares are approximate.", "A shell's centre is the mean energy of the middle 80% of its filled states, over all its element's atoms, and its marks are the means around their 10% and 90% points. Its count includes its share of the bonds, so a formally empty shell has one too.", "Energies are from the valence-band top, and states are counted down to −12 eV, or −17 for Rb 4p, Pu 6d and Cl 3p. A shell may have gaps between its marks, so its centre is a mean and needn't be a level. Weight in a distant band can pull a mark far out, and the centre too.", "The U lowers the filled states of the shell that it acts on and raises the empty ones, so these figures depend on its size.", "In reality the 5f states of Pu are much changed by spin–orbit coupling and by correlation, which are left out, so their figures are only a rough guide.", "The shares of the highest filled and the lowest empty state are means over any states that are degenerate with them. Those within 0.3 eV can differ, since a flatter band nearby can outweigh that state.", "The rest of the states lies in shells that aren't named, such as most elements' outer s, or in no orbital, as between the atoms. Most metals' empty p shells aren't projected on, so their neighbours' counts and shares take in part of that weight.", "The d shell of Pu is wide enough to take in part of the neighbours' states, so its weight in the filled states can be too high.", "These states are calculated without spin–orbit coupling, which would split Rb 4p.", "The remaining notes are on the crystal's structure and ground state.", "In our tests on five chlorides and bromides, the gap in r²SCAN with a U was up to 1.5 eV too narrow.", "With spin–orbit coupling a gap in r²SCAN+U is usually too narrow, so it needn't be nearer the real one than the gap without.", "r²SCAN+U can choose the wrong magnetic order, or give one to a crystal that really has none."], "caution": "The crystal's structure or ground state is in some doubt; see the notes after the results.", "values": {"filled_shells": {"Rb 4p": {"electrons_per_atom": 6.0, "centre_eV": -9.99, "lower_mark_eV": -10.0, "upper_mark_eV": -9.9}, "Co 3d": {"electrons_per_atom": 7.2, "centre_eV": -3.98, "lower_mark_eV": -5.6, "upper_mark_eV": -1.6}, "Pu 6d": {"electrons_per_atom": 1.7, "centre_eV": null, "lower_mark_eV": null, "upper_mark_eV": -2.3}, "Pu 5f": {"electrons_per_atom": 5.2, "centre_eV": -0.56, "lower_mark_eV": -2.2, "upper_mark_eV": 0.0}, "Cl 3p": {"electrons_per_atom": 5.5, "centre_eV": -2.78, "lower_mark_eV": -4.2, "upper_mark_eV": -1.8}}, "shares_within_0.3_eV_of_the_valence_band_top_percent": {"Pu 5f": 92, "Cl 3p": 7, "the rest": 1}, "shares_within_0.3_eV_of_the_conduction_band_bottom_percent": {"Pu 5f": 79, "Co 3d": 14, "Cl 3p": 5, "the rest": 2}, "shares_of_the_highest_filled_state_percent": {"Pu 5f": 98, "Cl 3p": 2, "the rest": 1}, "shares_of_the_lowest_empty_state_percent": {"Pu 5f": 65, "Co 3d": 30, "Pu 6d": 2, "Cl 3p": 2, "the rest": 2}, "other_spins_edge_below_the_valence_band_top_eV": 1.47, "other_spins_edge_above_the_conduction_band_bottom_eV": 1.82, "top_and_bottom_have_opposite_spins": false}, "structure": {"cell": {"a": 6.796, "c": 7.236}, "sites": [["Rb", "1a", 0, 0, 0], ["Co", "1d", "1/3", "2/3", 0.5], ["Pu", "1f", "2/3", "1/3", 0.5], ["Cl", "6l", 0.029, 0.3775, 0.6986]], "relaxed_in": "r²SCAN+U (U = 2.3 eV on Co and 1 eV on Pu)", "starting_structure": "a calculated one from the Alexandria database"}, "ground_state": {"method": "r²SCAN+U", "program": "dft", "energy_above_hull_meV_per_atom": 41, "magnetic_order": "ferrimagnetic", "kind_of_order_is_decided_in_this_method": false}, "notes_on_the_results": {"notes": ["Part of Pu 6d lies far down, among the s bands, which pull its lower mark down to −15.1 eV, and can pull its centre too, which comes out at −6.13 eV, so neither is given as a value.", "The highest energy at which Rb 4p holds most of the states is −9.93 eV, and the next band begins 4.25 eV above that.", "The remaining notes are on the crystal's structure and ground state.", "The ground state's moments on plutonium are the spins alone, without the orbital moments that spin–orbit coupling brings. The real moments on plutonium, and their order, may be quite different, or they may vanish.", "The magnetic order is undecided, since the lowest states are too close to rank with confidence.", "An order of the f orbitals shifts atoms by up to 0.02 Å, which is averaged out in the structure that is given.", "The electrons with a U may settle in several states, and this is the lowest that a search found in this cell."]}, "run_times": {"this_property": ["r²SCAN+U single point with density of states (9 atoms, 100 k-points, 800-point k-mesh for the density of states, spin-polarised): 2.3 min on 16 vCPUs (Intel Xeon)."]}}